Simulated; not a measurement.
{"formula": "La4Ni2Cu", "space_group": "Cc", "property": "Bader charges", "method": {"name": "r²SCAN, with Bader's analysis of the density", "program": "our DFT code", "known_error": "In our tests on over 100 crystals, our DFT code's and VASP's mean charges of an element differed by 0.01 e in the median, and by about 0.3 e at most, in perchlorates, where our DFT code's match a calculation with all the electrons."}, "notes": ["Sites are numbered by element in the order of the structure's list, and are given only where an element's atoms differ by 0.05 e or more.", "A Bader charge is not an oxidation state: in a salt it's usually smaller, and in an alloy it also counts how the atoms share the space.", "Our own script averages the atoms' charges, and gives any maximum of the density on a bond between two like atoms of a non-metal or metalloid to those atoms.", "Electrons between the atoms, as in an electride, count as an atom's unless the density has a maximum there."], "structure": {"cell": {"a": 8.61, "b": 14.539, "c": 7.115, "beta": 126.4}, "sites": [["La", "4a", 0, 0.0278, 0], ["La", "4a", 0.0238, 0.4637, 0.8188], ["La", "4a", 0.0586, 0.2742, 0.1616], ["La", "4a", 0.1971, 0.1882, 0.7735], ["Ni", "4a", 0.2603, 0.0922, 0.4346], ["Ni", "4a", 0.3367, 0.3504, 0.0969], ["Cu", "4a", 0.2918, 0.3692, 0.7031]], "relaxed_in": "r²SCAN", "starting_structure": "a calculated one from the Alexandria database"}, "values": {"mean_charges_e": {"La": 1.02, "Ni": -1.46, "Cu": -1.15}, "charges_of_unlike_sites_e": {"La1": 0.98, "La2": 1.0, "La3": 1.08, "La4": 1.01, "Ni1": -1.54, "Ni2": -1.38}, "mean_basin_volumes_Å3": {"La": 26.1, "Ni": 24.6, "Cu": 25.6}}, "ground_state": {"method": "r²SCAN", "program": "our DFT code", "energy_above_hull_meV_per_atom": 37, "magnetic_order": "none"}, "run_times": {"this_property": ["Our DFT code, r²SCAN single point with Bader charges (14 atoms, 288 k-points): 48 s on 16 vCPUs (AMD EPYC)."]}}